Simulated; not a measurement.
{"formula": "Zr6IrPd", "space_group": "I4/mmm", "property": "orbital make-up of the electronic states", "method": {"name": "r²SCAN, with Löwdin's projections of the states", "program": "our DFT code", "known_error": "In our tests on 61 crystals, our DFT code and VASP agreed within 0.05 eV on a centre and 1 point on a share nine times in ten, but another choice of orbitals often changes a share by 10 to 60% of itself, and typically moves a centre by 0.1 eV, or by 0.3 for an early metal's d and 0.7 for a metal's p."}, "notes": ["Our DFT code projects the states on free atoms' orbitals, made orthogonal by Löwdin's method, and our own script averages over energy, so counts and shares are approximate.", "A shell's centre is the mean energy of the middle 80% of its filled states, over all its element's atoms, and its marks are the means around their 10% and 90% points. Its count includes its share of the bonds, so a formally empty shell has one too.", "Energies are from the Fermi level, and states are counted down to −12 eV, or −17 for Zr 4d. A shell may have gaps between its marks, so its centre is a mean and needn't be a level. Weight in a distant band can pull a mark far out, and the centre too.", "Densities of states are of both spins, and are converged to about 5%, except beside narrow peaks and in dips. Those at the Fermi level are averaged over about 0.1 eV, so beside a steep edge they take in its tail.", "The rest of the states lies in shells that aren't named, such as most elements' outer s, or in no orbital, as between the atoms. Most metals' empty p shells aren't projected on, so their neighbours' counts and shares take in part of that weight.", "These states are calculated without spin–orbit coupling, which would split Ir 5d."], "structure": {"cell": {"a": 4.7, "c": 14.849}, "sites": [["Zr", "4e", 0, 0, 0.2495], ["Zr", "8g", 0, 0.5, 0.1102], ["Ir", "2a", 0, 0, 0], ["Pd", "2b", 0, 0, 0.5]], "relaxed_in": "r²SCAN", "starting_structure": "a calculated one from the Alexandria database"}, "values": {"filled_shells": {"Zr 4d": {"electrons_per_atom": 3.1, "centre_eV": -1.62, "lower_mark_eV": -3.9, "upper_mark_eV": -0.3}, "Ir 5d": {"electrons_per_atom": 8.0, "centre_eV": -3.17, "lower_mark_eV": -4.3, "upper_mark_eV": -1.5}, "Pd 4d": {"electrons_per_atom": 9.2, "centre_eV": -3.79, "lower_mark_eV": -4.5, "upper_mark_eV": -2.0}}, "states_at_the_fermi_level_per_eV_per_atom": 0.87, "mean_states_per_eV_per_atom_in_ranges_from_the_fermi_level": {"−1.5 to 0 eV": 1.12, "−0.3 to 0 eV": 0.97, "0 to 0.3 eV": 0.73, "0 to 1.5 eV": 0.96}, "shares_at_the_fermi_level_percent": {"Zr 4d": 75, "Ir 5d": 6, "Pd 4d": 4, "the rest": 15}, "states_at_the_fermi_level_per_eV_per_atom_of_its_element": {"Zr 4d": 0.86, "Ir 5d": 0.45, "Pd 4d": 0.28}}, "ground_state": {"method": "r²SCAN", "program": "our DFT code", "energy_above_hull_meV_per_atom": 43, "magnetic_order": "none"}, "notes_on_the_results": {"notes": ["Within 1.5 eV of the Fermi level the density of states, per eV and atom and averaged over about 0.1 eV, is highest (1.53) at −1.25 eV. It stays above half of that from −1.48 to +0.08 eV. Within 1.5 eV of the Fermi level it is lowest (0.65) at +0.40 eV."]}, "run_times": {"this_property": ["Our DFT code, r²SCAN single point with density of states (8 atoms, 8×8×8 k-mesh, 15×15×15 k-mesh for the density of states): 19 s on 16 vCPUs (AMD EPYC)."]}}